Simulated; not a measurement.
{"formula": "Ca2LaNbO6", "space_group": "Pc", "property": "point defect", "of": {"defect": "La on Ca's site", "site": ["Ca", "2a", 0, 0.1942, 0]}, "method": {"name": "r²SCAN supercell at one k-point, searched from several starting structures in PBEsol, corrected for its size, and set against HSE06's band edges", "program": "VASP 6.6.1, with our DFT code for the band edges and the permittivity, and pydefect 0.10.1 for the correction"}, "notes": ["Charges from +1 to −1 were calculated, in a supercell of 80 atoms whose images lie 11.3 Å apart. There, at one mean-value k-point, away from Γ, VASP relaxed eleven defect structures with PBEsol, and then, with r²SCAN, the best at each charge that the defect held. A relaxation stops, often at its first step in the second functional, once it is predicted to gain under 4 meV more in the first or 8 meV in the second, and that gain is counted. One that runs out of steps may have up to 50 meV left. The size correction (after Kumagai and Oba) uses a static permittivity of 25 to 46 by axis. Of two sites it is on the one that is lowest at a charge of +1, by 0.91 eV in PBEsol. Its other charges were started only there, and on another site its levels may differ.", "Only the nearest neighbours are listed, so longer bonds may be left out. In such a compound of Nb, HSE06's gap may be too wide as well as too narrow, and the levels' depths err with it. The edges' error also passes into the formation energies of charged states, and of those with a shallow or localised carrier.", "The remaining notes are on the crystal's structure and ground state.", "In a wide-gap oxide of Ti, V, Nb, Ta, Mo or W, the gap in r²SCAN is typically 0 to 15% below the measured edge of absorption, by our tests."], "caution": "Some of these results are doubtful; see the notes after them.", "values": {"host_band_gap_eV": 5.1, "stable_charges": [1, 0], "further_charges_may_be_stable": true, "transition_levels": [{"charges": "+1/0", "above_valence_band_eV": 4.22, "below_conduction_band_eV": 0.88, "kind": "electron localised at the defect"}], "formation_energy_with_fermi_level_at_valence_band_top_eV": {"+1": -4.02, "0": 0.2}, "formation_energy_with_fermi_level_in_mid_gap_eV": -1.47, "growth_for_these_energies": {"favours_the_defect": "most", "chemical_potentials_from_elements_at_0_K_eV": {"La": -2.53, "Ca": -1.94}, "in_equilibrium_with": ["solid CaO from the Materials Project", "solid La₃NbO₇ from the Materials Project", "solid CaNb₂O₄ from the Materials Project"]}, "opposite_growth": {"chemical_potentials_from_elements_at_0_K_eV": {"La": -7.7, "Ca": -5.34}, "in_equilibrium_with": ["O₂ gas at 1000 K and 1 bar", "solid CaO from the Materials Project", "solid Ca₄Nb₂O₉ from the Materials Project"], "adds_to_formation_energy_eV": 1.77}, "unpaired_electrons": {"+1": 0, "0": 1}, "capture_of_a_carrier": {"charge_before": 0, "captures": "hole", "zero_phonon_line_eV": 4.22, "relaxation_energy_eV": 0.94, "mean_phonon_energy_meV": 71, "huang_rhys_factor": 13.2, "classical_barrier_to_nonradiative_capture_eV": 2.87, "emission_peak_if_radiative_eV": 3.28, "emission_width_at_300_K_eV": 0.65}}, "structure": {"cell": {"a": 5.658, "b": 5.903, "c": 9.924, "beta": 124.66}, "sites": [["Ca", "2a", 0, 0.1942, 0], ["Ca", "2a", 0.2284, 0.2478, 0.7461], ["La", "2a", 0.461, 0.3036, 0.4913], ["Nb", "2a", 0.7265, 0.2474, 0.2437], ["O", "2a", 0.0674, 0.0676, 0.2998], ["O", "2a", 0.3893, 0.4273, 0.1934], ["O", "2a", 0.4823, 0.0314, 0.6762], ["O", "2a", 0.617, 0.2978, 0.0165], ["O", "2a", 0.8454, 0.1949, 0.4751], ["O", "2a", 0.9694, 0.4706, 0.8139]], "relaxed_in": "r²SCAN", "starting_structure": "a guess, made by putting other elements into another crystal's structure, and relaxing or resizing it with learned potentials"}, "ground_state": {"method": "r²SCAN", "program": "our DFT code", "energy_above_hull_meV_per_atom": 0, "magnetic_order": "none"}, "notes_on_the_results": {"notes": ["Aligned by the mean electrostatic potential, HSE06's valence-band top lies 0.72 eV below r²SCAN's, and its conduction-band bottom 0.42 eV above r²SCAN's, whose gap is 3.96 eV with the supercell's settings. Unless it is said below, a deep level stays put while those edges move, so its depth changes by that edge's shift.", "At the level (+1/0) the electron is localised on a single Nb (one with 6 O neighbours). Its energy is taken from the orbital that it fills, in the distorted cell with that orbital empty, since r²SCAN would spread it out, and moves with the conduction-band bottom from r²SCAN to HSE06. It isn't known whether the defect can turn negative, since no starting structure put a second electron into the first one's distortion.", "At a charge of +1, it has 8 O at 2.37 to 2.83 Å, where Ca had 8 O at 2.35 to 3.02 Å. At a charge of 0 the defect has the localised electron. 69% of its orbital is on one Nb. The Nb's 6 bonds to O, of 1.98 to 2.07 Å, lengthen by 0.05 Å. Farther out, one La at 3.32 Å moves most, by 0.16 Å inwards.", "At a charge of 0 the defect can capture a hole from the valence-band top, which frees 4.22 eV. The atoms then move, by 2.6 amu^½ Å in mass-weighted distance, and give 0.94 eV to phonons, so the emission peaks at 3.28 eV. Of that relaxation, 0.34 eV is the correction for the cell's size, mostly for the ions' polarisation beyond it. The motion and its forces are only those within the cell. By the forces that set off that motion, the phonons' mean energy is 71 meV, and so the Huang–Rhys factor is 13. That makes the band 0.61 eV wide at half its height in the cold, and 0.65 eV at 300 K. The two states' parabolas cross 2.9 eV up, which is the classical barrier to capture without light. Any error in HSE06's gap passes into these energies. Stiff modes rule the phonons' mean energy, so the Huang–Rhys factor is a lower bound. The hole is taken from its band's edge, though by this method it first traps itself in this crystal, by 0.72 eV, which would lower the zero-phonon line by as much. In our tests in GaN, this method's emission peaks were 0.15 to 0.9 eV too low.", "Where La has a partly filled d or f shell, its levels are less sure, since r²SCAN misplaces such a shell. At a charge of −1 the extra electrons spread widely from each of the search's usual starting structures that settled in PBEsol, whose conduction band lies too low. So four distorted starting structures were relaxed again at a k-point where that band lies 0.11 eV higher. None gave a settled structure with those electrons localised in the gap. A DX centre isn't ruled out.", "By this method an electron also traps itself in the perfect crystal, by 0.62 eV, so no more than the rest of its depth binds it to the defect.", "O₂ is taken as no richer than at 1000 K and 1 bar, and all else is at 0 K. With the Fermi level less than 4.02 eV above the valence-band top its energy is below zero, so it would form until it had pushed the Fermi level back."], "on_the_method": {"known_error": "This sort of defect wasn't checked systematically, but donors' levels deeper than 0.1 eV were 0.4 eV from measured ones on average, and anion vacancies' 0.6 eV; formation energies were 0.5 eV off for Schottky and Frenkel pairs, nearly all in halides, and a like calculation of neutral oxygen vacancies was 0.8 eV off."}}, "run_times": {"this_property": ["Our DFT code, r²SCAN single point (20 atoms, 36 k-points): 14 s on 4 vCPUs (AMD EPYC).", "Our DFT code, HSE06 single point with band energies (20 atoms, 24 k-points, bands at 3 k-points): 99 s on 16 vCPUs (AMD EPYC).", "Our DFT code, r²SCAN single point with band energies (20 atoms, 80 k-points, bands at 4 k-points): 27 s on 4 vCPUs (AMD EPYC).", "Our DFT code, r²SCAN DFPT Γ-point phonons, permittivity and Born charges with their ground state (20 atoms, 36 k-points, further k-points of its own for the field's response): 48 s on 16 vCPUs (AMD EPYC).", "pydefect, finite-size charge corrections, 19 runs: 2 to 4 s each on 4 vCPUs, summing to 56 s.", "Its runs, timed or not, include those on the perfect crystal, and any on an element, but not those behind its hull of competing phases."]}}